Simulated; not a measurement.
{"formula": "PrHoS3", "space_group": "Cmcm", "property": "refractive index and optical absorption", "method": {"name": "r²SCAN by independent particles, moved to HSE06's gap, without excitons, local fields, phonons or spin–orbit coupling", "program": "our DFT code", "known_error": "We have no test with 4f electrons held in the core, and in our tests on 54 other crystals with direct gaps over 1.2 eV, it missed the refractive index measured below the gap by 3% on average."}, "notes": ["The 4f electrons of Pr and Ho are held in the core, so every transition from or to them is missing, and the real crystal can absorb light below these onsets.", "The onsets share the error of HSE06's gap. In our tests on six semiconductors with 4f electrons in the core, HSE06's gap was narrower than the measured one, mostly an edge of absorption, by 0.35 eV on average and by up to 0.6.", "Coordinates of k are in the reciprocal axes of the conventional cell.", "The remaining notes are on the crystal's structure and ground state.", "Pr and Ho are calculated as trivalent, with their 4f electrons held in the core, so those moments and levels are left out. Their PAW files are pslibrary's, regenerated with an added f projector that was set by agreement with VASP."], "caution": "Some of these results are doubtful; see the notes after them.", "values": {"refractive_index_at_long_wavelengths": 2.54, "electronic_permittivity": 6.44, "refractive_index_at_589_nm": 2.73, "refractive_index_at_589_nm_by_polarisation": {"along a": 2.8, "along b": 2.71, "along c": 2.68}, "birefringence_at_long_wavelengths": 0.091, "birefringence_at_589_nm": 0.124, "abbe_number": null, "onset_of_direct_absorption_at_1_per_μm_eV": 2.53, "onset_above_band_gap_eV": 1.01, "onset_of_direct_absorption_at_10_per_μm_eV": 3.13, "direct_absorption_at_589_nm_per_μm": 0.051, "efficiency_of_an_ideal_solar_cell_0.5_μm_thick_by_direct_absorption_percent": 8.0}, "structure": {"cell": {"a": 3.916, "b": 12.732, "c": 9.597}, "sites": [["Pr", "4c", 0, 0.253, 0.25], ["Ho", "4a", 0, 0, 0], ["S", "4c", 0, 0.912, 0.25], ["S", "8f", 0, 0.3582, 0.5644]], "relaxed_in": "r²SCAN", "starting_structure": "a guess, made by putting other elements into another crystal's structure, and relaxing or resizing it with learned potentials"}, "ground_state": {"method": "r²SCAN", "program": "our DFT code", "energy_above_hull_meV_per_atom": 0, "magnetic_order_without_4f_moments": "none"}, "notes_on_the_results": {"notes": ["Every transition is moved up by 0.48 eV, which makes the least direct gap 1.96 eV, as in HSE06. The band gap in HSE06 is 1.52 eV, and without phonons nothing is absorbed between the two.", "The transition across r²SCAN's least direct gap, at a point near k = (0, 0.77, 0), is forbidden or nearly so: its Kane energy 2|p|²/m is under 0.01 eV. The first transition at that point whose mean Kane energy is 1 eV or more lies 2.29 eV higher.", "Direct absorption that is under 1 per μm, but can still matter in a thick piece, begins at the least direct gap of 1.96 eV.", "Some polarisation reaches 1 per μm at 2.42 eV, and at 2.62 eV all of them do, a spread of 0.20 eV. By axis, it is first reached at 2.62 eV along a, 2.44 eV along b and 2.42 eV along c.", "Up to 9 eV, the mean ε₂, smoothed by 0.1 eV, has peaks of 11 at 5.3 eV and 10 at 6.1 eV.", "Light of 589 nm lies above the direct gap, so the index there is the real part of a complex one, which we haven't tested and which can change fast with the wavelength. The mean index rises by 0.2067 from 656 to 486 nm, for an Abbe number of 8.4, which doesn't count, since the crystal absorbs at or near those wavelengths.", "Sunlight (AM1.5G) offers 28.2 mA/cm² above the band gap of 1.52 eV, of which a film 500 nm thick on a mirror, with no reflection at its front, absorbs 7.3 by direct transitions. With only the radiative loss of a perfect absorber with that gap, a film's efficiency would be 8.0%. With so indirect a gap a real film also absorbs with a phonon's help, as silicon does, and could be far more efficient.", "The remaining notes are on the crystal's structure and ground state.", "At its size, the gap in r²SCAN is typically 20 to 40% too narrow, by our tests, and can be under half the real one."]}, "run_times": {"this_property": ["Our DFT code, HSE06 single point with band energies (10 atoms, 96 k-points, bands at 1 k-point): 2.9 min on 16 vCPUs (Intel Xeon).", "Our DFT code, r²SCAN single point with independent-particle optics (10 atoms, 80 k-points, 40-point k-mesh for the optics, 105 bands, k·p interpolation between the k-points): 70 s on 4 vCPUs (Intel Xeon).", "Our DFT code, r²SCAN single point with independent-particle optics (10 atoms, 80 k-points, 1 k-point for the optics, 36 empty bands): 26 s on 4 vCPUs (Intel Xeon).", "Together these used 52 vCPU-minutes."]}}